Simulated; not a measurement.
{"formula": "Fr2PbI2Cl2", "space_group": "I4/mmm", "property": "band gap under pressure", "method": {"name": "r²SCAN+rVV10, from cells of slightly less and more volume with the shape and atoms relaxed, at 0 K", "program": "dft", "known_error": "In our tests of r²SCAN on nine mostly stiff crystals without moments, the gap's dE/d ln V was on average 1.0 eV from the measured one and its dE/dP 7 meV per GPa, though a soft crystal's error per GPa can be many times that."}, "notes": ["The slopes leave out spin–orbit coupling, which can change them.", "The remaining notes are on the crystal's structure and ground state.", "Nearly all the compounds of Fr from which the hull is built are copies of like elements' compounds, so a missing competing phase is likelier than usual.", "Without spin–orbit coupling, the gap in r²SCAN+rVV10 of a halide of Tl or Pb is typically about 10% too narrow.", "With spin–orbit coupling a gap in r²SCAN+rVV10 is usually too narrow, so it needn't be nearer the real one than the gap without."], "values": {"gap_slope_with_pressure_meV_per_GPa": -96.0, "gap_slope_with_log_volume_eV": 1.65, "least_direct_gap_slope_with_log_volume_eV": 1.65, "hydrostatic_bulk_modulus_GPa": 17.1}, "structure": {"cell": {"a": 5.673, "c": 19.113}, "sites": [["Fr", "4e", 0, 0, 0.3707], ["Pb", "2a", 0, 0, 0], ["I", "4e", 0, 0, 0.1677], ["Cl", "4c", 0, 0.5, 0]], "relaxed_in": "r²SCAN+rVV10", "starting_structure": "a guess, made by putting other elements into another crystal's structure, with its cell estimated from like compounds, by learned potentials and a fit to DFT's volumes"}, "ground_state": {"method": "r²SCAN+rVV10", "program": "dft", "energy_above_hull_meV_per_atom": 0, "band_gap_eV": 2.75, "band_gap_with_spin_orbit_eV": 1.86, "magnetic_order": "none"}, "notes_on_the_results": {"notes": ["With 2% less and more volume (steps of 0.02 in ln V), and the shape and atoms relaxed, the pressure changes by +0.36 and −0.32 GPa, which is a bulk modulus of 17.1 GPa. Each 1% of volume changes a by 0.28% and c by 0.44%.", "The r²SCAN+rVV10 gap changes by −35 meV when squeezed and by +31 meV when stretched, so dE/d ln V is 1.65 eV and dE/dP is −96.0 meV per GPa.", "The gap stays direct, so the least direct gap has nearly the same slope."]}, "run_times": {"this_property": ["r²SCAN+rVV10 relaxation in a fixed cell, 5 runs (7 atoms, 147 k-points): from 9 s (1 step) to 85 s (3 steps) on 16 vCPUs, summing to 2.4 min.", "r²SCAN+rVV10 single point with band energies, 3 runs (7 atoms, 32 k-points, bands at 33 k-points): 14 s each on 4 vCPUs (AMD EPYC), summing to 42 s.", "Together these used 41 vCPU-minutes."]}}